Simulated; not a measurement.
{"formula": "RbLaNb2O7", "space_group": "Imma", "property": "Bader charges", "method": {"name": "r²SCAN, with Bader's analysis of the density", "program": "our DFT code", "known_error": "In our tests on over 100 crystals, our DFT code's and VASP's mean charges of an element differed by 0.01 e in the median, and by about 0.3 e at most, in perchlorates, where our DFT code's match a calculation with all the electrons."}, "notes": ["Sites are numbered by element in the order of the structure's list, and are given only where an element's atoms differ by 0.05 e or more.", "A Bader charge is not an oxidation state: in a salt it's usually smaller, and in an alloy it also counts how the atoms share the space.", "Our own script averages the atoms' charges, and gives any maximum of the density on a bond between two like atoms of a non-metal or metalloid to those atoms.", "The remaining notes are on the crystal's structure and ground state.", "The gap in r²SCAN is typically 20 to 30% too narrow, by our tests."], "values": {"mean_charges_e": {"Rb": 0.9, "La": 2.18, "Nb": 2.83, "O": -1.25}, "charges_of_unlike_sites_e": {"O1": -1.38, "O2": -1.27, "O3": -1.31, "O4": -1.11}, "mean_basin_volumes_Å3": {"Rb": 27.7, "La": 17.2, "Nb": 9.3, "O": 14.9}}, "structure": {"cell": {"a": 5.481, "b": 22.207, "c": 5.519}, "sites": [["Rb", "4a", 0, 0, 0], ["La", "4e", 0, 0.25, 0.013], ["Nb", "8h", 0, 0.1468, 0.5045], ["O", "4e", 0, 0.25, 0.4395], ["O", "8g", 0.25, 0.1559, 0.25], ["O", "8g", 0.25, 0.6748, 0.25], ["O", "8h", 0, 0.068, 0.5495]], "relaxed_in": "r²SCAN", "starting_structure": "a calculated one from the Materials Project"}, "ground_state": {"method": "r²SCAN", "program": "our DFT code", "energy_above_hull_meV_per_atom": 11, "magnetic_order": "none"}, "run_times": {"this_property": ["Our DFT code, r²SCAN single point with Bader charges (22 atoms, 147 k-points): 12 s on 16 vCPUs (AMD EPYC)."]}}